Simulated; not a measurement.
{"material": "Sc3OsC4", "space_group": "Immm (71)", "method": "Plane-wave PAW DFT in our DFT code, on a perfect, fully ordered crystal, which may really be disordered, or stable only at another pressure or temperature. The main method, r²SCAN, relaxed it at 0 K within its space group, and searched its primitive cell for a lower electronic or magnetic state. Its Fermi surface is in r²SCAN, PBEsol, LAK (the meta-GGA of Lebeda, Aschebrock and Kümmel), HSE06 and r²SCAN with spin–orbit coupling, all from that structure and any moments, with no further search. Spin–orbit coupling is left out unless it's named. The interpolated bands were cut into sheets at a row of energies, for a thermal mean at 295 K, and Chambers's formula was summed over the electrons' semiclassical orbits on them, without magnetic breakdown. Except in any section on phonons, the scattering isn't calculated. Every state is assumed to have either the same mean free path λ or the same relaxation time, whose size then cancels from the weak-field Hall coefficient. The Hall tensors for assumed scattering in r²SCAN, PBEsol, LAK, HSE06 and r²SCAN with spin–orbit coupling, at 295 and 0 K, and any bands' parts of them, come instead from further runs, in which our own code summed the weak-field limit of Chambers's formula over the sheets' triangles, with no orbits. Those sheets were cut at the usual accuracy.", "definitions": "The Hall tensor R is that of E = (R B) × J, and is negative for electrons. Its mean is a third of its trace. The Hall density is 1/|eR|, from that mean, and counts the carriers only for a single round pocket. ρλ is the resistivity times an equal path, and its mean is that of the mean conductivity. The Hall mobility is the size of the mean R over the mean resistivity, so in an anisotropic metal it mixes directions. It's left out where the anisotropy is extreme, or puts it above the mobility for every choice of axes. The ballistic conductance is per area of the named plane. x lies along a, y in the plane of a and b, and z at right angles to both.", "tests": "Our tests, as shares of a Hall tensor's largest component (or of 0.5e-10 m³/C, if that is more), for assumed scattering: in the main method, finer meshes and sheets moved about 4,000 metals' tensors at 0 K by a median 0.3%, about one in 100 by over 10%, and the worst by 56%. Our own sum over the triangles stands in for the orbits where the usual sheets failed, where ρλ differs over tenfold between directions, or where the tensors at 0 and 295 K lie very far apart. In PBEsol, VASP with BoltzTraP2 repeated 131 cells of up to 8 atoms within a median 2.5% for equal paths and 5% for equal times, though a tenth were over about 20% off, and the worst 73%. The finer settings moved the mean transverse magnetoresistance at 100 T nm by a median 0.3% of itself and up to 20%, where it's over 0.001%. HSE06's k-mesh is twice as coarse as the others', and neither it nor the phonons' meshes were tested.", "lab_check": "Our Hall coefficients missed their lab check, which was fixed beforehand for equal paths. In 15 nonmagnetic compounds at room temperature, two of them silicides and none an aluminide, the main method's differed from the measured ones by a median 59%, with one sign wrong, and 5 of 14 elements' signs were wrong too. For equal times the compounds' differed by 57%, with no sign wrong. With the phonons' own scattering they differed by 39%, with no sign wrong, in the 14 that gave a value. Most of the measurements are of films or were read off figures, and three doubtful ones were left out. Other studies of three of our worst misses, which we looked for only afterwards, differ from those used by up to tenfold and lie nearer to ours, so these figures may overstate our errors up to twofold.", "series": ["Crystals in Immm with 4 C, 1+2 Sc and 1 X in the primitive cell: Hall coefficients"], "doubts": ["Some of these results are doubtful; see the notes after them."], "with_the_phonons'_scattering": "Its phonons weren't calculated, so its stability is unchecked too.", "Hall_coefficient_at_295_K_for_assumed_scattering_1e-10_m3_C": {"r²SCAN": {"equal_mean_free_paths": {"field along a": -1.06, "field along b": 1.95, "field along c": -1.98, "mean": -0.361}, "equal_relaxation_times": {"field along a": -1.41, "field along b": 3.21, "field along c": -0.241, "mean": 0.52}}, "PBEsol": {"equal_mean_free_paths": {"field along a": -0.198, "field along b": -1.84, "field along c": -1.33, "mean": -1.12}, "equal_relaxation_times": {"field along a": -0.033, "field along b": 1.1, "field along c": 0.084, "mean": 0.383}}, "LAK": {"equal_mean_free_paths": {"field along a": -1.79, "field along b": 3.12, "field along c": -2.47, "mean": -0.381}, "equal_relaxation_times": {"field along a": -2.19, "field along b": 4.13, "field along c": -0.558, "mean": 0.459}}, "HSE06": {"equal_mean_free_paths": {"field along a": -3.52, "field along b": 5.97, "field along c": -3.01, "mean": -0.186}, "equal_relaxation_times": {"field along a": -3.62, "field along b": 5.88, "field along c": -1.45, "mean": 0.269}}, "r²SCAN with spin–orbit coupling": {"equal_mean_free_paths": {"field along a": 0.957, "field along b": 2.49, "field along c": 1.47, "mean": 1.64}, "equal_relaxation_times": {"field along a": -0.138, "field along b": 4.63, "field along c": 1.83, "mean": 2.11}}}, "its_mean_for_equal_paths": {"sign": "The methods disagree on its sign.", "range_across_methods_1e-10_m3_C": 2.76, "as_percent_of_their_mean_size": 370.0, "equal_times_give_the_opposite_sign_in": ["r²SCAN", "PBEsol", "LAK", "HSE06"]}, "from_that_mean": {"r²SCAN with spin–orbit coupling": {"sign": "as of holes", "Hall_density_1e22_per_cm3": 3.81, "Hall_density_per_atom": 0.439, "Hall_mobility_for_each_nm_of_path_cm2_V_s": 0.878}}, "by_band_in_r²SCAN_for_equal_paths": {"about": "The bands near the Fermi level, upwards in energy, but for those with next to no part. Two that a screw axis sticks together on a face of the zone count as one.", "bands": [{"percent_of_the_conductivity": 5.0, "part_of_the_mean_Hall_coefficient_1e-10_m3_C": 1.64}, {"percent_of_the_conductivity": 94.8, "part_of_the_mean_Hall_coefficient_1e-10_m3_C": -1.77}, {"percent_of_the_conductivity": 0.2, "part_of_the_mean_Hall_coefficient_1e-10_m3_C": -0.221}]}, "magnetoresistance": {"about": "The rise of the resistivity in a field, in % and to no finer than 0.001, for equal paths. It depends only on the field times the path. A mean is over fields and currents along x, y and z. These values have no lab check.", "transverse_mean": {"r²SCAN": {"100 T nm": 0.64, "1000 T nm": 33.0}, "PBEsol": {"100 T nm": 0.92, "1000 T nm": 37.0}, "LAK": {"100 T nm": 0.55, "1000 T nm": 31.0}, "HSE06": {"100 T nm": 0.48, "1000 T nm": 28.0}, "r²SCAN with spin–orbit coupling": {"100 T nm": 0.7, "1000 T nm": 35.0}}, "longitudinal_mean": {"r²SCAN": {"100 T nm": 0.17, "1000 T nm": 4.9}, "PBEsol": {"100 T nm": 0.33, "1000 T nm": 6.4}, "LAK": {"100 T nm": 0.11, "1000 T nm": 4.4}, "HSE06": {"100 T nm": 0.076, "1000 T nm": 4.3}, "r²SCAN with spin–orbit coupling": {"100 T nm": 0.26, "1000 T nm": 7.4}}, "in_r²SCAN_at_100_T_nm": {"field along x": {"current along x": 0.18, "current along y": 0.24, "current along z": 1.9}, "field along y": {"current along x": 0.2, "current along y": 0.061, "current along z": 0.39}, "field along z": {"current along x": 0.76, "current along y": 0.29, "current along z": 0.25}}}, "Fermi_surface": {"r²SCAN": {"rho_lambda_1e-16_ohm_m2": {"along a": 28.9, "along b": 8.68, "along c": 57.8, "mean": 18.0}, "mean_speed_1e5_m_s": 4.61, "ballistic_conductance_1e15_S_m2": {"(001)": 0.172, "(100)": 0.301, "(010)": 0.658, "(110)": 0.463, "(101)": 0.297, "(011)": 0.623, "(111)": 0.454}}, "PBEsol": {"rho_lambda_1e-16_ohm_m2": {"along a": 26.4, "along b": 8.71, "along c": 44.2, "mean": 17.1}, "mean_speed_1e5_m_s": 4.22, "ballistic_conductance_1e15_S_m2": {"(001)": 0.204, "(100)": 0.322, "(010)": 0.665, "(110)": 0.48, "(101)": 0.321, "(011)": 0.631, "(111)": 0.472}}, "LAK": {"rho_lambda_1e-16_ohm_m2": {"along a": 29.8, "along b": 8.72, "along c": 68.5, "mean": 18.4}, "mean_speed_1e5_m_s": 4.78, "ballistic_conductance_1e15_S_m2": {"(001)": 0.155, "(100)": 0.293, "(010)": 0.651, "(110)": 0.454, "(101)": 0.287, "(011)": 0.616, "(111)": 0.445}}, "HSE06": {"rho_lambda_1e-16_ohm_m2": {"along a": 28.9, "along b": 8.99, "along c": 108.0, "mean": 19.3}, "mean_speed_1e5_m_s": 5.43, "ballistic_conductance_1e15_S_m2": {"(001)": 0.119, "(100)": 0.298, "(010)": 0.629, "(110)": 0.438, "(101)": 0.29, "(011)": 0.594, "(111)": 0.429}}, "r²SCAN with spin–orbit coupling": {"rho_lambda_1e-16_ohm_m2": {"along a": 28.1, "along b": 9.39, "along c": 53.4, "mean": 18.7}, "mean_speed_1e5_m_s": 4.19, "ballistic_conductance_1e15_S_m2": {"(001)": 0.177, "(100)": 0.299, "(010)": 0.614, "(110)": 0.444, "(101)": 0.296, "(011)": 0.582, "(111)": 0.437}}}, "at_0_K": {"Hall_coefficient_1e-10_m3_C": {"r²SCAN": {"equal_mean_free_paths": {"field along a": -1.38, "field along b": 1.63, "field along c": -2.5, "mean": -0.751}, "equal_relaxation_times": {"field along a": -1.55, "field along b": 3.02, "field along c": -0.418, "mean": 0.35}}}, "largest_change_of_a_component_with_finer_meshes_and_sheets_in_r²SCAN": {"equal_mean_free_paths": {"1e-10_m3_C": 0.012, "percent_of_the_largest_component": 0.5}, "equal_relaxation_times": {"1e-10_m3_C": 0.027, "percent_of_the_largest_component": 0.9}}}, "second_code": {"method": "VASP 6.6.1's PBEsol bands on the same structure, interpolated by BoltzTraP2 and summed at 295 K by our own code. That interpolation converges slowly where bands cross, so its values on a coarser mesh are given too.", "Hall_coefficient_1e-10_m3_C_from_9240_distinct_k_points": {"equal_mean_free_paths": {"field along a": -0.064, "field along b": -1.75, "field along c": -1.15, "mean": -0.988}, "equal_relaxation_times": {"field along a": 0.036, "field along b": 1.05, "field along c": 0.133, "mean": 0.405}}, "Hall_coefficient_1e-10_m3_C_from_3906_distinct_k_points": {"equal_mean_free_paths": {"field along a": 0.157, "field along b": -1.8, "field along c": -1.09, "mean": -0.912}, "equal_relaxation_times": {"field along a": 0.121, "field along b": 0.992, "field along c": 0.176, "mean": 0.43}}, "largest_difference_from_dft's_PBEsol_as_percent_of_its_largest_component": {"equal_mean_free_paths": 9.6, "equal_relaxation_times": 6.2}}, "copper_calculated_likewise": {"Hall_coefficient_at_295_K_1e-10_m3_C": {"with_the_phonons'_scattering": {"r²SCAN": -0.399, "PBEsol": -0.389, "RPBE": -0.477}, "equal_mean_free_paths": {"r²SCAN": -0.357, "PBEsol": -0.358, "LAK": -0.35, "HSE06": -0.375}, "equal_relaxation_times": {"r²SCAN": -0.452, "PBEsol": -0.453, "LAK": -0.444, "HSE06": -0.472}}, "transverse_magnetoresistance_at_100_T_nm_percent": {"r²SCAN": 0.027, "PBEsol": 0.027, "LAK": 0.027, "HSE06": 0.028}}, "structure_in_r²SCAN": {"conventional_cell": {"lengths_A": [3.3411, 4.4723, 12.3445], "angles_deg": [90.0, 90.0, 90.0]}, "primitive_vectors_A": [[-1.6705, 2.2361, 6.1723], [1.6705, -2.2361, 6.1723], [1.6705, 2.2361, -6.1723]], "fractional_sites": [["Sc", 0.0, 0.0, 0.0], ["Sc", 0.3092, 0.8092, 0.5], ["Sc", 0.6908, 0.1908, 0.5], ["Os", 0.5, 0.5, 0.0], ["C", 0.7109, 0.3717, 0.3392], ["C", 0.0326, 0.3717, 0.6608], ["C", 0.9674, 0.6283, 0.3392], ["C", 0.2891, 0.6283, 0.6608]]}, "notes_on_the_results": {"doubts": ["The mean Hall coefficient's sign depends on the scattering: r²SCAN's for equal paths is the opposite of that for equal times, and so may be wrong.", "In r²SCAN its bands' parts of the mean Hall coefficient for equal paths nearly cancel, so unequal scattering could change even its sign.", "In r²SCAN its ρλ differs 6.7-fold between directions, so a polycrystal's Hall coefficient can lie far from this mean."]}, "run_times": ["relaxation of the crystal in our DFT code, with no result as it ran out of memory: 1,267 s on 32 vCPUs (Intel Xeon).", "r²SCAN relaxation of the crystal, with a search for lower electronic states, in our DFT code (8 atoms): 132 s on one H100.", "r²SCAN Fermi sheets at 295 K, with their orbits in a magnetic field, in our DFT code (8 atoms): 174 s on 16 vCPUs (AMD EPYC).", "r²SCAN Fermi sheets at 0 K, with their orbits in a magnetic field, in our DFT code, 2 runs (8 atoms): 53 to 340 s each on 16 vCPUs (Intel Xeon).", "PBEsol Fermi sheets at 295 K, with their orbits in a magnetic field, in our DFT code (8 atoms): 79 s on 16 vCPUs (AMD EPYC).", "LAK Fermi sheets at 295 K, with their orbits in a magnetic field, in our DFT code (8 atoms): 171 s on 16 vCPUs (Intel Xeon).", "HSE06 Fermi sheets at 295 K, with their orbits in a magnetic field, in our DFT code (8 atoms): 183 s on 16 vCPUs (AMD EPYC).", "r²SCAN with spin–orbit coupling Fermi sheets at 295 K, with their orbits in a magnetic field, in our DFT code (8 atoms): 322 s on 16 vCPUs (Intel Xeon).", "r²SCAN Fermi sheets at 295 K, for the sum over their triangles, in our DFT code (8 atoms): 110 s on 16 vCPUs (AMD EPYC).", "PBEsol Fermi sheets at 295 K, for the sum over their triangles, in our DFT code (8 atoms): 226 s on 16 vCPUs (Intel Xeon).", "LAK Fermi sheets at 295 K, for the sum over their triangles, in our DFT code (8 atoms): 356 s on 16 vCPUs (Intel Xeon).", "HSE06 Fermi sheets at 295 K, for the sum over their triangles, in our DFT code (8 atoms): 1,027 s on 16 vCPUs (Intel Xeon).", "r²SCAN with spin–orbit coupling Fermi sheets at 295 K, for the sum over their triangles, in our DFT code, in which at least one calculation stopped for want of memory (8 atoms): 241 s on 16 vCPUs (AMD EPYC).", "r²SCAN with spin–orbit coupling Fermi sheets at 295 K, for the sum over their triangles, in our DFT code (8 atoms): 224 s on 32 vCPUs (AMD EPYC).", "r²SCAN Fermi sheets at 0 K, for the sum over their triangles, in our DFT code (8 atoms): 113 s on 16 vCPUs (AMD EPYC)."]}